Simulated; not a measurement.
{"material": "amorphous SiO₂/largely crystalline HfO₂ with an oxide layer of 50% Eu and 50% La", "family": "dipole layers between amorphous silica and largely crystalline hafnia", "design": {"dopant": "La", "codopant": "Eu", "share": 50}, "added_cations_1e14_per_cm2": {"Eu": 3.63, "La": 3.63}, "method": "Learned potentials made this structure. NEP89 quenched the two films, and PET-MAD relaxed them, and then, with every mass set to 25 u, melted the middle of the stack at 5000 K, held it at 3200 K for 4.5 ps, cooled it to 1400 K in 9 ps and then to 100 K, and relaxed it. r²SCAN in VASP at 420 eV (PAW, Γ point, dipole correction) then relaxed it for up to 12 steps, towards 0.12 eV/Å. Atoms tagged 0 stayed where the potentials put them, and those tagged 2 moved as one body. A threshold shift is the vacuum step of a blank, which is the same stack with a layer of HfO₂, less this stack's. The learned potential is poor for open 4f shells, so it melted Y in place of Eu, and only the DFT relaxation tells the two apart. There Eu is trivalent, with its 4f electrons held in the core, so their levels are left out of the gap. Our DFT code has no PAW file of Eu, Gd or Yb with 4f in the core, so VASP calculated these cells. The undoped ones are our DFT code's.", "check_against_measurements": "This method missed its check: for six elements, differences between mean shifts were 0.32 V off, where 0.25 was allowed and predicting no change gives 0.44. That supports a large change's direction, and not its size. The other quantities are unchecked. No measured shift was compared for Eu.", "limits": "There is no silicon channel, gate metal or fixed charge, and the layer was put at the interface by hand. The potentials have no explicit long-range electrostatics. PET-MAD's energies favour large dipoles more than r²SCAN's do, so it probably exaggerates differences between layers. The slab's free faces can set its gap. The melt's height is fixed by an assumed volume for each oxide, which the added thickness mostly repeats.", "note": "This is one small glass. Its step scatters from glass to glass by 0.6 to 1.2 V, depending on the layer, so only the mean of many is a prediction. A state's shares are of its weight inside VASP's PAW spheres, and another division would give other shares.", "zero_of_the_shifts": "The blank only adds HfO₂ to HfO₂, which should shift nothing, yet its vacuum step lies 0.26 ± 0.05 V from that of the stack with no layer, for an unknown cause. So the zero of these shifts is unsure by about that much, and those from the blank were mostly more negative than the measured ones.", "threshold_shift_of_all_cells_V": {"mean": -0.536, "standard_error": 0.068, "cells": 127, "mean_from_the_stack_with_no_layer": -0.275}, "r2SCAN": {"vacuum_step_hafnia_less_silica_eV": -1.019, "slab_gap_eV": 3.575, "highest_filled_state_shares": {"O": 0.96, "Si": 0.01, "Hf": 0.0, "La": 0.0, "Eu": 0.02}, "lowest_empty_state_shares": {"O": 0.56, "Si": 0.36, "Hf": 0.0, "La": 0.0, "Eu": 0.08}, "threshold_shift_V": 0.05, "largest_force_left_eV_per_angstrom": 0.421, "dopants": {"Eu": {"effective_coordination_number": 4.43, "oxygen_bond_angstrom": 2.278, "share_of_its_oxygens_on_Si": 0.69, "share_of_its_oxygens_on_Hf": 0.25}, "La": {"effective_coordination_number": 6.01, "oxygen_bond_angstrom": 2.455, "share_of_its_oxygens_on_Si": 0.48, "share_of_its_oxygens_on_Hf": 0.57}}, "Si_O_Si_bridges": 40, "oxygens_on_one_Si": 15, "O_O_bonds": 0}, "structure_from_the_learned_potentials": {"cell_angstrom": [10.5, 10.5, 30.0], "elements": "O O O Si O O Si O O Si Si Si O O Si Si O Si O Si O Si Si Si O O Si O Si O O O Si Si O O Si O O Si O O Si O O O O O O O O O O Si O Si Si O O Si O O O O O O O O Si O O O O Hf Hf O O O O O O O O Hf Hf O O Hf O O O Hf O O O O Hf Hf O O O O Hf O Hf O O O Hf O Hf Hf O O O O O Hf Hf Hf O O O Hf Hf O O Hf O Hf O O O Hf O Hf O O O O Hf O Hf O La O O O O O O Eu Eu O O La O Eu O La Eu La O O", "tags": "01101111001111000100001000001101110101111011110100001100111001111000101021211221222121121211111111222211122221221211122112212211122222112112221111111111111111111111", "positions_angstrom": [[9.99, 1.163, 5.588], [6.182, 1.586, 10.942], [1.926, 5.329, 14.645], [6.334, 0.602, 7.377], [10.127, 8.292, 9.538], [4.074, 5.301, 16.774], [7.38, 3.108, 15.144], [9.444, 0.371, 12.683], [8.33, 4.993, 8.08], [7.31, 4.896, 9.344], [10.067, 2.036, 9.553], [4.247, 8.663, 10.02], [7.624, 9.918, 11.191], [10.135, 3.461, 10.325], [10.016, 8.405, 7.968], [2.273, 7.023, 7.198], [2.165, 5.665, 6.3], [5.808, 0.498, 14.402], [5.89, 4.426, 8.664], [10.462, 2.546, 6.377], [2.137, 4.033, 8.369], [7.879, 7.685, 6.154], [4.15, 6.169, 11.794], [8.198, 4.75, 6.463], [9.816, 9.944, 7.467], [5.176, 10.099, 6.825], [4.969, 8.501, 7.047], [7.59, 0.715, 6.359], [4.808, 0.889, 11.519], [7.529, 5.341, 10.784], [8.616, 7.689, 7.592], [1.608, 3.576, 12.107], [0.414, 4.386, 11.392], [8.198, 9.812, 12.711], [2.608, 6.528, 8.723], [5.103, 5.54, 12.898], [9.007, 10.452, 6.142], [2.693, 6.693, 12.486], [3.71, 5.088, 10.591], [7.318, 0.661, 10.19], [10.087, 5.326, 12.353], [3.49, 7.952, 6.603], [2.23, 6.817, 14.089], [8.568, 8.3, 13.195], [8.501, 1.684, 9.766], [1.428, 1.141, 12.946], [8.546, 9.016, 5.391], [9.286, 6.184, 15.177], [6.987, 0.029, 8.742], [0.841, 7.789, 7.247], [8.214, 6.169, 5.62], [1.482, 3.083, 6.016], [4.763, 10.095, 10.574], [2.49, 2.343, 12.669], [6.249, 7.796, 6.309], [5.566, 3.624, 7.265], [2.505, 5.139, 9.511], [7.205, 10.359, 13.866], [0.412, 0.972, 10.457], [2.477, 4.132, 6.784], [10.492, 2.224, 7.959], [6.125, 2.081, 14.726], [2.688, 8.821, 9.871], [4.73, 7.502, 11.084], [1.093, 7.924, 14.357], [5.664, 2.043, 7.578], [4.088, 3.887, 6.637], [4.992, 8.235, 8.636], [0.41, 0.307, 11.971], [6.736, 4.058, 6.216], [1.164, 5.438, 10.377], [9.41, 3.754, 6.033], [3.64, 0.463, 22.596], [9.528, 0.874, 16.913], [2.227, 5.72, 23.08], [2.735, 7.419, 19.01], [2.452, 9.277, 20.862], [8.848, 2.222, 24.56], [8.85, 9.217, 24.561], [2.436, 5.754, 20.998], [1.112, 0.471, 22.795], [6.363, 3.972, 22.796], [0.79, 9.221, 24.607], [8.784, 7.353, 20.274], [10.144, 0.47, 24.188], [10.173, 2.394, 20.339], [8.436, 9.664, 16.594], [2.228, 9.22, 23.081], [10.48, 0.174, 18.911], [8.849, 5.722, 24.563], [5.042, 9.149, 20.411], [8.784, 3.983, 20.494], [7.684, 2.137, 20.972], [0.166, 7.852, 19.555], [4.917, 5.76, 20.248], [5.238, 0.674, 18.804], [4.024, 7.486, 20.583], [6.315, 2.249, 19.329], [8.891, 7.465, 22.603], [3.598, 9.218, 24.554], [8.892, 0.466, 22.604], [0.79, 2.221, 24.608], [1.552, 9.264, 18.96], [8.188, 9.272, 20.795], [8.988, 0.594, 20.364], [6.364, 0.473, 22.795], [3.638, 3.967, 22.597], [1.11, 3.97, 22.792], [4.891, 7.47, 24.182], [3.472, 7.496, 14.929], [7.48, 9.221, 23.088], [2.226, 2.221, 23.08], [1.261, 6.051, 17.286], [6.038, 2.22, 24.609], [7.672, 7.399, 18.705], [4.939, 3.585, 18.787], [2.485, 2.209, 20.929], [4.891, 0.469, 24.181], [10.144, 3.97, 24.186], [1.27, 2.176, 19.131], [7.969, 0.938, 18.662], [1.113, 7.47, 22.794], [6.365, 7.472, 22.797], [3.795, 3.949, 20.431], [4.891, 3.97, 24.181], [6.038, 5.72, 24.609], [7.738, 5.71, 21.015], [1.283, 5.925, 19.295], [7.662, 3.788, 18.901], [7.478, 2.221, 23.087], [3.596, 2.218, 24.551], [3.598, 5.722, 24.552], [0.791, 5.719, 24.607], [10.144, 7.469, 24.186], [0.96, 9.346, 12.141], [3.27, 7.088, 16.933], [3.64, 7.466, 22.596], [5.019, 2.211, 20.895], [0.382, 2.534, 17.352], [8.889, 3.969, 22.604], [7.479, 5.721, 23.089], [6.038, 9.222, 24.608], [3.969, 0.447, 20.447], [0.285, 10.429, 15.684], [6.174, 5.516, 18.068], [2.557, 0.587, 18.924], [5.059, 10.267, 15.604], [2.138, 4.026, 19.11], [6.585, 4.167, 16.092], [4.827, 0.412, 13.079], [3.553, 1.922, 11.48], [8.178, 5.836, 13.085], [1.163, 7.766, 10.814], [2.199, 8.969, 17.066], [5.015, 7.64, 17.637], [4.484, 4.276, 14.83], [8.587, 2.297, 15.853], [9.622, 8.389, 15.203], [7.835, 3.907, 13.831], [2.455, 10.011, 14.986], [0.228, 4.757, 15.901], [6.441, 9.415, 17.868], [3.152, 2.563, 14.098], [9.965, 5.422, 19.817]]}, "structure_after_r2SCAN": {"cell_angstrom": [10.5, 10.5, 30.0], "elements": "O O O Si O O Si O O Si Si Si O O Si Si O Si O Si O Si Si Si O O Si O Si O O O Si Si O O Si O O Si O O Si O O O O O O O O O O Si O Si Si O O Si O O O O O O O O Si O O O O Hf Hf O O O O O O O O Hf Hf O O Hf O O O Hf O O O O Hf Hf O O O O Hf O Hf O O O Hf O Hf Hf O O O O O Hf Hf Hf O O O Hf Hf O O Hf O Hf O O O Hf O Hf O O O O Hf O Hf O La O O O O O O Eu Eu O O La O Eu O La Eu La O O", "tags": "01101111001111000100001000001101110101111011110100001100111001111000101021211221222121121211111111222211122221221211122112212211122222112112221111111111111111111111", "positions_angstrom": [[9.99, 1.163, 5.588], [6.082, 1.604, 10.831], [2.25, 5.271, 14.521], [6.334, 0.602, 7.377], [10.162, 8.319, 9.554], [4.41, 5.587, 16.466], [7.606, 3.062, 14.761], [9.457, 0.256, 12.605], [8.33, 4.993, 8.08], [7.31, 4.896, 9.344], [10.056, 2.058, 9.55], [4.267, 8.529, 10.075], [7.575, 9.954, 11.13], [10.206, 3.425, 10.411], [10.016, 8.405, 7.968], [2.273, 7.023, 7.198], [2.165, 5.665, 6.3], [5.88, 0.48, 14.237], [5.89, 4.426, 8.664], [10.462, 2.546, 6.377], [2.137, 4.033, 8.369], [7.879, 7.685, 6.154], [4.317, 6.074, 11.679], [8.198, 4.75, 6.463], [9.816, 9.944, 7.467], [5.176, 10.099, 6.825], [4.969, 8.501, 7.047], [7.59, 0.715, 6.359], [4.725, 0.867, 11.386], [7.553, 5.332, 10.779], [8.616, 7.689, 7.592], [1.77, 3.811, 12.077], [0.462, 4.474, 11.379], [8.208, 9.724, 12.597], [2.608, 6.528, 8.723], [5.247, 5.396, 12.803], [9.007, 10.452, 6.142], [2.876, 6.59, 12.334], [3.798, 5.035, 10.485], [7.292, 0.717, 10.158], [10.164, 5.504, 12.294], [3.49, 7.952, 6.603], [2.398, 6.758, 13.89], [8.683, 8.229, 12.995], [8.461, 1.777, 9.753], [1.14, 1.548, 12.866], [8.546, 9.016, 5.391], [9.31, 6.15, 15.158], [6.987, 0.029, 8.742], [0.841, 7.789, 7.247], [8.214, 6.169, 5.62], [1.482, 3.083, 6.016], [4.665, 10.059, 10.478], [2.448, 2.442, 12.581], [6.249, 7.796, 6.309], [5.566, 3.624, 7.265], [2.521, 5.156, 9.494], [7.216, 10.184, 13.784], [0.357, 0.904, 10.376], [2.477, 4.132, 6.784], [10.492, 2.224, 7.959], [6.296, 2.057, 14.468], [2.704, 8.47, 10.208], [5.006, 7.4, 11.042], [1.071, 7.656, 13.924], [5.664, 2.043, 7.578], [4.088, 3.887, 6.637], [4.992, 8.235, 8.636], [0.427, 0.425, 11.948], [6.736, 4.058, 6.216], [1.166, 5.483, 10.313], [9.41, 3.754, 6.033], [4.06, 0.749, 22.177], [9.777, 0.984, 16.636], [2.648, 6.005, 22.662], [3.046, 7.69, 18.67], [2.839, 9.557, 20.481], [9.268, 2.507, 24.141], [9.27, 9.503, 24.142], [2.84, 6.017, 20.598], [1.533, 0.756, 22.376], [6.784, 4.257, 22.377], [1.211, 9.506, 24.188], [9.137, 7.619, 19.878], [10.564, 0.755, 23.769], [10.509, 2.667, 19.95], [8.685, 9.819, 16.41], [2.649, 9.505, 22.662], [10.791, 0.4, 18.591], [9.269, 6.007, 24.144], [5.393, 9.438, 19.992], [9.128, 4.258, 20.082], [8.038, 2.436, 20.579], [0.516, 8.095, 19.218], [5.294, 6.022, 19.828], [5.537, 0.996, 18.43], [4.408, 7.749, 20.162], [6.657, 2.531, 18.944], [9.312, 7.75, 22.184], [4.019, 9.503, 24.135], [9.312, 0.751, 22.185], [1.21, 2.506, 24.189], [1.878, 9.519, 18.615], [8.535, 9.536, 20.405], [9.326, 0.876, 20.0], [6.785, 0.758, 22.376], [4.059, 4.253, 22.178], [1.531, 4.255, 22.374], [5.312, 7.755, 23.763], [3.526, 7.692, 14.636], [7.9, 9.506, 22.669], [2.647, 2.506, 22.661], [1.572, 6.313, 16.965], [6.458, 2.506, 24.19], [8.032, 7.639, 18.318], [5.289, 3.855, 18.354], [2.854, 2.476, 20.524], [5.312, 0.754, 23.762], [10.564, 4.255, 23.768], [1.603, 2.439, 18.771], [8.277, 1.186, 18.344], [1.534, 7.755, 22.375], [6.785, 7.757, 22.378], [4.165, 4.24, 20.007], [5.312, 4.255, 23.762], [6.459, 6.005, 24.19], [8.131, 5.981, 20.618], [1.62, 6.196, 18.951], [8.005, 4.053, 18.49], [7.899, 2.507, 22.668], [4.017, 2.504, 24.132], [4.019, 6.007, 24.133], [1.212, 6.004, 24.188], [10.564, 7.755, 23.768], [1.326, 9.654, 12.273], [3.572, 7.354, 16.641], [4.061, 7.751, 22.177], [5.37, 2.525, 20.495], [0.657, 2.739, 17.014], [9.309, 4.254, 22.185], [7.899, 6.006, 22.67], [6.458, 9.508, 24.19], [4.298, 0.749, 20.044], [0.475, 10.51, 15.403], [6.564, 5.772, 17.594], [2.859, 0.845, 18.549], [5.084, 10.353, 15.458], [2.469, 4.283, 18.726], [6.846, 4.336, 15.477], [4.861, 0.399, 12.945], [3.424, 1.85, 11.393], [8.098, 5.705, 13.076], [0.917, 7.753, 11.189], [2.423, 9.161, 16.733], [5.316, 7.867, 17.375], [4.551, 4.158, 14.736], [8.705, 2.315, 15.676], [9.754, 8.352, 15.056], [8.265, 3.585, 13.395], [2.572, 10.16, 14.571], [0.454, 4.777, 15.76], [6.706, 9.649, 17.64], [3.197, 2.413, 13.994], [10.293, 5.656, 19.341]]}, "run_times": ["melt and quench of 2 cells with the learned potential PET-MAD, 64 runs (164 atoms): 2,066 to 4,894 s each on 4 vCPUs (AMD EPYC, Intel Xeon).", "r²SCAN relaxation in VASP, 127 runs (164 atoms): 2,316 to 6,812 s each on 16 vCPUs (AMD EPYC, Intel Xeon).", "HSE06 single point in VASP, 4 runs (164 atoms): 1,960 to 2,099 s each on 16 vCPUs (AMD EPYC)."]}